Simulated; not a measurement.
{"material": "ErAu on ZnSe(110)", "family": "metallic compounds on III–V and II–VI semiconductors", "design": {"semiconductor": "ZnSe", "face": "(110)", "contact": "ErAu"}, "name": "ErAu on ZnSe(110)", "semiconductor": "ZnSe", "semiconductor_face": "(110)", "contact": "ErAu", "contact_structure": "relaxed from COD 1510124", "contact_space_group": "Pm-3m", "spin": "none, so any magnetic order is left out", "terminating_element": null, "segregated_element": null, "method": "Periodic cells of alternating semiconductor and contact, each with two interfaces and its own orientation of the contact, which takes the strain. The learned potential PET-MAD chose each cell's endings and arrangement. Our DFT code then relaxed all but the semiconductor's middle in r²SCAN (PAW, 480 eV). A barrier joins r²SCAN's Fermi level to the bulk's HSE06 band edges through the electrostatic potential in that middle, with spin–orbit coupling in the valence edge. It and the interface energy are means of the cell's two interfaces. The interface energy is against the bulk semiconductor and the strained contact, whose strain energy is the learned potential's, at the chemical potentials given, which are in the middle of any range that is left free, and against the pure element for any added atoms. That with no reservoir has each cell at the potentials that favour it least, of those that the two crystals allow. A relaxation has settled once its forces are under 0.12 eV/Å and the next step promises under 0.03 eV, or once they are under 0.35 eV/Å and two steps have gained under 0.03 eV.", "check_against_measurements": {"summary": "This method failed its comparison with measurements on such contacts. Against 47 published barriers of cleanly laid contacts on III–V crystals, nearly all pure metals and two on an antimony-covered face, it was 0.30 eV off (root mean square), and 0.19 eV too low on average. The difference between two contacts on one crystal was 0.22 eV off, which is worse than the 0.17 eV of predicting none, though the difference between two semiconductors under one metal did beat that. These compounds, the ordered alloys and interface energies are unchecked. So these values are this method's, and aren't known to be a real contact's.", "properties": {}}, "known_limit": "Where our DFT code holds a lanthanide's 4f shell in the core, it uses pslibrary's PAW files with an added f projector. That projector was set by agreement with VASP, so a repeat in VASP isn't wholly independent.", "notes": ["the 4f electrons of Er are held in the core, as for a trivalent atom", "every interface is clean and at 0 K; the search lets the outer 3 to 4 Å of each crystal mix, which for a reactive metal can take up most or all of the contact, as that may be only 11 Å thick", "the search is short and can miss the lowest arrangement, and the barriers have no image lowering or band bending", "the k-mesh is shifted to leave out the zone's centre, so states at a band's very edge aren't sampled; a negative barrier means that the Fermi level lies in the band, and its size is rough", "VASP supplied the band edges' small steps from the k-mesh to the true extrema, and the spin–orbit shift", "the learned potential was given Y in place of Er", "the comparison with measurements above has no II–VI crystal; in a separate one, electron barriers on ZnS, ZnTe and CdTe were nearly 0.4 eV too low"], "caution": "Some of these results are doubtful; see the notes after them.", "electron_barrier_eV": 0.08, "hole_barrier_eV": 2.21, "hse06_band_gap_eV": 2.29, "interface_energy_J_per_m2": -0.78, "interface_energy_with_no_reservoir_J_per_m2": 0.04, "values_are": "means over the cells", "cells_without_a_result": 0, "barrier_standard_error_eV": 0.2, "barrier_standard_error_is": "from the difference between a cell's two interfaces", "chemical_potentials_against_the_elements_eV": {"Zn": -0.85, "Se": -0.85, "Er": -0.97, "Au": -0.97}, "cells": [{"contact_face": "(110)", "contact_strains_percent": [-1.8, -1.8], "area_angstrom2": 68.1, "formula": "Au24Er25Se45Zn38", "electron_barrier_eV": 0.08, "hole_barrier_eV": 2.21, "interface_energy_J_per_m2": -0.78, "rough_electron_barriers_at_the_semiconductors_upper_and_lower_faces_from_the_field_in_its_middle_eV": [0.29, -0.12], "k_mesh": [4, 4, 1], "largest_force_eV_per_angstrom": 0.045, "relaxation_settled": true, "thickest_mixed_layer_angstrom": 3.0, "contact_atoms": 49, "contact_atoms_over_3.6_angstrom_from_the_semiconductors": 29, "structure_from_the_learned_potential": {"lattice_angstrom": [[4.007, 5.667, 0.0], [-8.015, 5.667, 0.0], [-0.133, -1.493, 44.984]], "species": ["Au", "Er", "Au", "Au", "Au", "Er", "Er", "Er", "Zn", "Au", "Au", "Er", "Au", "Er", "Se", "Au", "Er", "Er", "Er", "Se", "Se", "Se", "Se", "Se", "Se", "Zn", "Zn", "Zn", "Se", "Zn", "Zn", "Se", "Zn", "Se", "Zn", "Zn", "Zn", "Se", "Se", "Se", "Se", "Se", "Se", "Zn", "Zn", "Zn", "Se", "Se", "Se", "Zn", "Zn", "Zn", "Se", "Se", "Se", "Zn", "Zn", "Zn", "Se", "Se", "Se", "Zn", "Zn", "Zn", "Se", "Se", "Se", "Zn", "Zn", "Zn", "Se", "Se", "Se", "Zn", "Zn", "Zn", "Se", "Se", "Se", "Zn", "Zn", "Zn", "Se", "Se", "Se", "Zn", "Zn", "Zn", "Zn", "Se", "Se", "Zn", "Zn", "Se", "Zn", "Se", "Se", "Se", "Er", "Er", "Se", "Er", "Er", "Au", "Au", "Se", "Au", "Au", "Er", "Au", "Er", "Er", "Er", "Au", "Au", "Au", "Er", "Au", "Er", "Au", "Er", "Au", "Er", "Au", "Er", "Au", "Er", "Au", "Er", "Au", "Er", "Au"], "cartesian_positions_angstrom": [[-1.89, 1.587, -19.804], [-6.906, 7.343, -19.651], [-5.9, 4.396, -19.874], [0.109, 4.545, -19.854], [-3.731, 7.413, -19.656], [-2.901, 4.552, -19.233], [-4.911, 10.121, -19.042], [-0.759, 7.287, -18.901], [-5.918, 5.499, -17.526], [1.429, 2.483, -16.993], [-0.431, 4.64, -16.871], [-1.558, 1.934, -16.866], [-3.843, 4.305, -16.484], [-3.734, 7.308, -16.444], [-4.105, 10.299, -16.244], [-0.383, 7.295, -15.972], [1.637, 4.547, -14.598], [-1.993, 4.622, -14.38], [-5.914, 4.568, -14.414], [-5.925, 7.391, -14.202], [-2.27, 7.387, -13.977], [-1.951, 1.638, -14.075], [-4.003, 10.081, -12.174], [-0.005, 4.289, -12.164], [-4.02, 4.274, -12.13], [-5.882, 8.43, -11.992], [-2.005, 2.723, -11.893], [-2.1, 8.508, -11.792], [-5.998, 7.094, -10.014], [-3.988, 11.34, -10.051], [0.005, 5.645, -10.054], [-2.008, 7.037, -9.947], [-4.023, 5.652, -10.041], [2.002, 7.048, -9.952], [-5.999, 8.513, -7.976], [-2.006, 8.514, -7.957], [-2.005, 2.851, -7.959], [-4.002, 9.929, -8.056], [0.002, 4.248, -8.057], [-4.012, 4.252, -8.048], [-2.004, 7.084, -6.011], [-6.011, 7.084, -6.011], [-2.004, 1.417, -6.011], [-4.007, 5.667, -6.011], [-8.014, 5.667, -6.011], [0.0, 5.667, -6.011], [-4.007, 4.25, -4.007], [-4.007, 9.918, -4.007], [0.0, 4.25, -4.007], [-2.004, 8.501, -4.007], [-6.011, 8.501, -4.007], [-2.004, 2.834, -4.007], [-2.004, 7.084, -2.004], [-6.011, 7.084, -2.004], [-2.004, 1.417, -2.004], [-4.007, 5.667, -2.004], [-8.014, 5.667, -2.004], [0.0, 5.667, -2.004], [-4.007, 4.25, 0.0], [-4.007, 9.918, 0.0], [0.0, 4.25, 0.0], [-2.004, 8.501, 0.0], [-6.011, 8.501, 0.0], [-2.004, 2.834, 0.0], [-2.004, 7.084, 2.004], [-6.011, 7.084, 2.004], [-2.004, 1.417, 2.004], [-4.007, 5.667, 2.004], [-8.014, 5.667, 2.004], [0.0, 5.667, 2.004], [-4.007, 4.25, 4.007], [-4.007, 9.918, 4.007], [0.0, 4.25, 4.007], [-2.004, 8.501, 4.007], [-6.011, 8.501, 4.007], [-2.004, 2.834, 4.007], [-2.004, 7.084, 6.011], [-6.011, 7.084, 6.011], [-2.004, 1.417, 6.011], [-4.007, 5.667, 6.011], [-8.014, 5.667, 6.011], [0.0, 5.667, 6.011], [0.03, 4.207, 7.984], [-4.042, 9.91, 8.032], [-4.001, 4.264, 8.053], [-2.019, 8.572, 7.922], [-1.993, 2.838, 7.98], [-6.0, 8.421, 8.07], [-0.036, 5.764, 9.805], [-2.038, 7.145, 9.916], [2.067, 7.04, 9.972], [-3.956, 11.233, 10.063], [-4.018, 5.686, 10.035], [-6.045, 7.088, 10.22], [-1.844, 2.899, 11.806], [-0.203, 4.738, 11.999], [-3.929, 9.744, 12.086], [-3.778, 4.362, 12.171], [-1.675, 8.038, 12.543], [1.628, 2.731, 12.847], [-0.946, 1.883, 14.005], [-1.742, 4.643, 14.592], [-3.893, 10.547, 14.811], [-3.235, 7.481, 14.91], [-4.795, 4.241, 14.947], [1.279, 4.588, 14.996], [-0.276, 7.17, 15.284], [-5.86, 6.849, 15.288], [0.279, 2.735, 16.956], [-2.77, 3.164, 17.538], [-1.835, 8.515, 17.284], [1.766, 5.953, 17.38], [-4.126, 5.854, 17.398], [-4.829, 8.759, 17.788], [-1.149, 5.601, 17.726], [-7.202, 5.616, 17.736], [-5.983, 7.2, 20.216], [0.881, 4.254, 19.602], [-2.074, 4.378, 20.222], [-2.945, 7.27, 19.74], [-4.107, 10.094, 20.264], [-0.932, 1.667, 19.668], [0.025, 7.184, 20.265], [-5.089, 4.309, 19.752], [-2.973, 7.196, 22.706], [-4.164, 9.931, 23.218], [0.92, 4.41, 22.661], [-0.014, 7.188, 23.338], [-1.006, 10.056, 22.718], [-5.894, 7.367, 23.201], [2.957, 7.26, 22.683], [-2.024, 4.45, 23.308]]}, "structure_relaxed_in_r2scan": {"lattice_angstrom": [[4.007, 5.667, 0.0], [-8.015, 5.667, 0.0], [-0.192, -1.437, 44.656]], "species": ["Au", "Er", "Au", "Au", "Au", "Er", "Er", "Er", "Zn", "Au", "Au", "Er", "Au", "Er", "Se", "Au", "Er", "Er", "Er", "Se", "Se", "Se", "Se", "Se", "Se", "Zn", "Zn", "Zn", "Se", "Zn", "Zn", "Se", "Zn", "Se", "Zn", "Zn", "Zn", "Se", "Se", "Se", "Se", "Se", "Se", "Zn", "Zn", "Zn", "Se", "Se", "Se", "Zn", "Zn", "Zn", "Se", "Se", "Se", "Zn", "Zn", "Zn", "Se", "Se", "Se", "Zn", "Zn", "Zn", "Se", "Se", "Se", "Zn", "Zn", "Zn", "Se", "Se", "Se", "Zn", "Zn", "Zn", "Se", "Se", "Se", "Zn", "Zn", "Zn", "Se", "Se", "Se", "Zn", "Zn", "Zn", "Zn", "Se", "Se", "Zn", "Zn", "Se", "Zn", "Se", "Se", "Se", "Er", "Er", "Se", "Er", "Er", "Au", "Au", "Se", "Au", "Au", "Er", "Au", "Er", "Er", "Er", "Au", "Au", "Au", "Er", "Au", "Er", "Au", "Er", "Au", "Er", "Au", "Er", "Au", "Er", "Au", "Er", "Au", "Er", "Au"], "cartesian_positions_angstrom": [[-1.854, 1.56, -19.677], [-6.89, 7.29, -19.604], [-5.848, 4.348, -19.733], [0.136, 4.5, -19.782], [-3.649, 7.381, -19.572], [-2.863, 4.508, -19.155], [-4.899, 10.086, -19.018], [-0.736, 7.228, -18.862], [-5.986, 5.544, -17.454], [1.381, 2.516, -17.025], [-0.508, 4.645, -16.822], [-1.547, 1.956, -16.821], [-3.908, 4.408, -16.46], [-3.85, 7.358, -16.429], [-4.136, 10.316, -16.189], [-0.319, 7.335, -16.047], [1.537, 4.539, -14.697], [-2.045, 4.642, -14.436], [-5.925, 4.611, -14.411], [-5.962, 7.421, -14.176], [-2.225, 7.424, -14.059], [-2.041, 1.599, -14.062], [-3.977, 10.073, -12.134], [-0.006, 4.269, -12.15], [-4.015, 4.265, -12.116], [-5.859, 8.437, -11.998], [-1.984, 2.713, -11.925], [-2.098, 8.484, -11.844], [-5.985, 7.102, -9.995], [-3.975, 11.342, -10.068], [0.01, 5.63, -10.1], [-2.001, 7.036, -9.96], [-4.02, 5.643, -10.074], [2.004, 7.049, -9.954], [-5.996, 8.523, -7.993], [-2.004, 8.512, -7.987], [-2.005, 2.854, -7.986], [-3.994, 9.938, -8.037], [0.004, 4.257, -8.044], [-4.011, 4.257, -8.036], [-2.004, 7.084, -6.011], [-6.011, 7.084, -6.011], [-2.004, 1.417, -6.011], [-4.007, 5.667, -6.011], [-8.014, 5.667, -6.011], [0.0, 5.667, -6.011], [-4.007, 4.25, -4.007], [-4.007, 9.918, -4.007], [0.0, 4.25, -4.007], [-2.004, 8.501, -4.007], [-6.011, 8.501, -4.007], [-2.004, 2.834, -4.007], [-2.004, 7.084, -2.004], [-6.011, 7.084, -2.004], [-2.004, 1.417, -2.004], [-4.007, 5.667, -2.004], [-8.014, 5.667, -2.004], [0.0, 5.667, -2.004], [-4.007, 4.25, 0.0], [-4.007, 9.918, 0.0], [0.0, 4.25, 0.0], [-2.004, 8.501, 0.0], [-6.011, 8.501, 0.0], [-2.004, 2.834, 0.0], [-2.004, 7.084, 2.004], [-6.011, 7.084, 2.004], [-2.004, 1.417, 2.004], [-4.007, 5.667, 2.004], [-8.014, 5.667, 2.004], [0.0, 5.667, 2.004], [-4.007, 4.25, 4.007], [-4.007, 9.918, 4.007], [0.0, 4.25, 4.007], [-2.004, 8.501, 4.007], [-6.011, 8.501, 4.007], [-2.004, 2.834, 4.007], [-2.004, 7.084, 6.011], [-6.011, 7.084, 6.011], [-2.004, 1.417, 6.011], [-4.007, 5.667, 6.011], [-8.014, 5.667, 6.011], [0.0, 5.667, 6.011], [0.034, 4.223, 7.983], [-4.027, 9.9, 8.025], [-3.991, 4.281, 8.049], [-2.0, 8.551, 7.992], [-1.987, 2.847, 8.01], [-6.001, 8.415, 8.126], [-0.032, 5.752, 9.865], [-2.002, 7.173, 10.01], [2.08, 7.026, 9.956], [-3.941, 11.223, 10.095], [-3.979, 5.693, 10.087], [-6.027, 7.078, 10.24], [-1.792, 2.846, 11.833], [-0.126, 4.657, 12.0], [-3.951, 9.739, 12.102], [-3.72, 4.327, 12.154], [-1.688, 8.164, 12.661], [1.644, 2.698, 12.912], [-0.906, 1.861, 14.007], [-1.699, 4.63, 14.613], [-3.882, 10.533, 14.825], [-3.322, 7.509, 14.894], [-4.628, 4.253, 14.971], [1.312, 4.561, 14.993], [-0.369, 7.15, 15.292], [-5.904, 6.814, 15.319], [0.288, 2.726, 16.979], [-2.754, 3.174, 17.496], [-1.858, 8.547, 17.21], [1.715, 5.966, 17.31], [-4.135, 5.858, 17.35], [-4.817, 8.749, 17.727], [-1.179, 5.611, 17.683], [-7.262, 5.608, 17.692], [-6.005, 7.215, 20.088], [0.879, 4.289, 19.541], [-2.088, 4.388, 20.112], [-2.952, 7.288, 19.649], [-4.138, 10.11, 20.145], [-0.968, 1.657, 19.578], [0.006, 7.209, 20.136], [-5.107, 4.336, 19.639], [-2.99, 7.199, 22.556], [-4.209, 9.923, 23.025], [0.889, 4.42, 22.494], [-0.038, 7.202, 23.123], [-1.022, 10.06, 22.55], [-5.908, 7.355, 22.996], [2.924, 7.275, 22.504], [-2.061, 4.436, 23.096]]}}], "notes_on_the_results": {"notes": ["in cell 1 the two interfaces together are rich in the semiconductor's anions, as the search could choose among a face's endings and add atoms; a real contact with fewer to draw on could have another barrier", "at electron barriers under 0.22 eV the Fermi level is inside r²SCAN's own conduction band, whose electrons may hold the barrier up", "in its cell the two crystals have mixed, so the interface isn't abrupt: the barrier there is that of the mixed layer found, and not of the contact's own crystal and face, and the interface energy includes the heat of that reaction, as far as this thin cell and short search let it go", "the search could add or remove atoms at the chemical potentials given, as if from a reservoir, and the interface energy includes what that gained; had the two crystals been their only source, with pure elements left over, the same cells would give 0.04 J/m², or less if those elements reacted in turn", "the calculated gap is 0.2 to 0.4 eV narrower than the measured one"]}, "run_times": ["structure search with the learned potential PET-MAD (132 atoms): 530 s on 16 vCPUs (AMD EPYC).", "r²SCAN relaxation in our DFT code (132 atoms): 258 s on 16 vCPUs (AMD EPYC).", "r²SCAN single point in our DFT code (132 atoms): 324 s on 60 vCPUs (AMD EPYC)."]}